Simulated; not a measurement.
{"formula": "Lu2SiO5", "space_group": "C2/c", "property": "point defect", "of": {"defect": "interstitial Lu"}, "method": {"name": "HSE06 supercell at one k-point, with the atoms held where r²SCAN left them after a search in PBEsol, and corrected for its size", "program": "VASP 6.6.1, with our DFT code for the band gap and the permittivities, and pydefect 0.10.1 for the correction"}, "notes": ["Charges from +3 to −1 were calculated, in a supercell of 96 atoms whose images lie 10.2 Å apart. There, at one mean-value k-point, away from Γ, VASP relaxed 14 defect structures with PBEsol, and then, with r²SCAN, the best at each charge that the defect held. A relaxation stops, often at its first step in the second functional, once it is predicted to gain under 4 meV more in the first or 8 meV in the second, and that gain is counted. One that runs out of steps may have up to 50 meV left. The size correction (after Kumagai and Oba) uses a static permittivity of 9.4 to 12.2 by axis.", "Each charge's spin was chosen at a k-point that splits degenerate levels, and in PBEsol unless another came close there, so a higher one may be the true one. Only its likeliest places were calculated, so a lower one may have been missed. Only the nearest neighbours are listed, so longer bonds may be left out.", "The remaining notes are on the crystal's structure and ground state.", "The gap in r²SCAN is typically 20 to 30% too narrow, by our tests."], "caution": "Some of these results are doubtful; see the notes after them.", "structure": {"cell": {"a": 14.256, "b": 6.641, "c": 10.225, "beta": 122.16}, "sites": [["Lu", "8f", 0.0371, 0.2438, 0.4675], ["Lu", "8f", 0.1408, 0.1225, 0.8371], ["Si", "8f", 0.1823, 0.4076, 0.3067], ["O", "8f", 0.0177, 0.0969, 0.8976], ["O", "8f", 0.0889, 0.4918, 0.1367], ["O", "8f", 0.1203, 0.2108, 0.325], ["O", "8f", 0.2018, 0.1502, 0.6769], ["O", "8f", 0.202, 0.4281, 0.9367]], "relaxed_in": "r²SCAN", "starting_structure": "a measured one from the Crystallography Open Database"}, "values": {"host_band_gap_eV": 6.25, "stable_charges": [3, 2, 1, 0, -1], "transition_levels": [{"charges": "+3/+2", "above_valence_band_eV": 4.73, "below_conduction_band_eV": 1.53}, {"charges": "+2/+1", "above_valence_band_eV": 5.3, "below_conduction_band_eV": 0.95}, {"charges": "+1/0", "above_valence_band_eV": 5.66, "below_conduction_band_eV": 0.59}, {"charges": "0/-1", "above_valence_band_eV": 5.96, "below_conduction_band_eV": 0.29}]}, "ground_state": {"method": "r²SCAN", "program": "our DFT code", "energy_above_hull_meV_per_atom": 0, "magnetic_order": "none"}, "notes_on_the_results": {"notes": ["VASP then ran HSE06 on five of the defect's structures and on the perfect cell, with the atoms held. Those are the states that were stable in r²SCAN or might become so, and the hybrid hasn't tested any other charge. The valence-band top is the perfect cell's highest level, moved by r²SCAN's step from its k-point to the true top, and the gap of 6.3 eV is HSE06's by our DFT code.", "As the Fermi level rises through the gap, the defect's charge goes from +3 to +2, then +1, then 0, then −1. (+3/+2) lies 4.73 eV above the valence-band top and 1.53 eV below the conduction-band bottom. (+2/+1) lies 5.30 eV above the valence-band top and 0.95 eV below the conduction-band bottom. (+1/0) lies 5.66 eV above the valence-band top and 0.59 eV below the conduction-band bottom. (0/−1) lies 5.96 eV above the valence-band top and 0.29 eV below the conduction-band bottom.", "Counting from the valence-band top, the study from r²SCAN's energies, in the same gap, has (+3/+2) at 4.61 eV; (+2/+1) at 5.21 eV; (+1/0) at 5.50 eV; (0/−1) at 5.88 eV.", "At a charge of +3, it has 6 O at 2.15 to 2.33 Å. At a charge of +2, with one unpaired electron and 54% of the atoms' spin on one Lu, it has 6 O at 2.25 to 2.40 Å. At a charge of +1, with two unpaired electrons and 48% of the atoms' spin on one Lu, it has 6 O at 2.31 to 2.41 Å and 2 Si at 2.79 Å. At a charge of 0, with one unpaired electron and 64% of the atoms' spin on three Lu, it has 5 O at 2.17 to 2.52 Å, and 2 O atoms have moved 0.6 to 0.8 Å away from it. At a charge of −1, with two unpaired electrons and 45% of the atoms' spin on one Lu, it has 5 O at 2.22 to 2.47 Å, and 2 O atoms have moved 0.7 to 0.8 Å away from it.", "In r²SCAN another spin lay about as low at a charge of +1. The hybrid wasn't run with that spin, so such a charge may be more stable than it seems here.", "HSE06 often makes so wide a gap too narrow, by a few tenths of an eV or, in the widest, by over 2 eV, so levels may lie further from one edge or both than is given, and one just inside the true gap may be missed.", "The remaining notes are on the crystal's structure and ground state.", "An estimate puts this formula's other structure higher. It rests on a stored DFT result in our DFT code's r²SCAN."], "on_the_method": {"known_error": "This sort of defect wasn't checked systematically, but donors' levels deeper than 0.1 eV were 0.3 eV from measured ones on average, and anion vacancies' 0.5 eV."}}, "run_times": {"this_property": ["Our DFT code, r²SCAN single point (32 atoms, 30 k-points): 24 s on 4 vCPUs (AMD EPYC).", "Our DFT code, HSE06 single point (32 atoms, 16 k-points): 1.9 min on 16 vCPUs (AMD EPYC).", "Our DFT code, r²SCAN single point with band energies (32 atoms, 60 k-points, bands at 4 k-points): 16 s on 16 vCPUs (AMD EPYC).", "Our DFT code, r²SCAN DFPT Γ-point phonons, permittivity and Born charges with their ground state (32 atoms, 30 k-points, further k-points of its own for the field's response): 1.9 min on 16 vCPUs (AMD EPYC).", "pydefect, finite-size charge corrections, 21 runs: 2 to 3 s each on 4 vCPUs, summing to 53 s.", "Its runs, timed or not, include those on the perfect crystal, and the semilocal search for the defect's structures."]}}